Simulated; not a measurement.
{"formula": "CsTc(PO4)2", "space_group": "R-3", "property": "Bader charges", "method": {"name": "r²SCAN, with Bader's analysis of the density", "program": "our DFT code", "known_error": "In our tests on over 100 crystals, our DFT code's and VASP's mean charges of an element differed by 0.01 e in the median, and by about 0.3 e at most, in perchlorates, where our DFT code's match a calculation with all the electrons."}, "notes": ["Sites are numbered by element in the order of the structure's list, and are given only where an element's atoms differ by 0.05 e or more.", "A Bader charge is not an oxidation state: in a salt it's usually smaller, and in an alloy it also counts how the atoms share the space.", "Our own script averages the atoms' charges, and gives any maximum of the density on a bond between two like atoms of a non-metal or metalloid to those atoms.", "Electrons between the atoms, as in an electride, count as an atom's unless the density has a maximum there.", "The remaining notes are on the crystal's structure and ground state.", "Without a U, r²SCAN can turn an insulating oxide or halide with moments into a metal.", "r²SCAN can give a metal moments that are too large, or that the real one lacks, and can choose the wrong order."], "caution": "The crystal's structure or ground state is in some doubt; see the notes after the results.", "structure": {"cell": {"a": 4.875, "c": 27.444}, "sites": [["Cs", "3a", 0, 0, 0], ["Tc", "3b", 0, 0, 0.5], ["P", "6c", 0, 0, 0.2286], ["O", "6c", 0, 0, 0.2827], ["O", "18f", 0.0168, 0.3932, 0.8744]], "relaxed_in": "r²SCAN", "starting_structure": "a calculated one from the Alexandria database"}, "values": {"mean_charges_e": {"Cs": 0.92, "Tc": 2.49, "P": 3.87, "O": -1.39}, "charges_of_unlike_sites_e": {"O1": -1.52, "O2": -1.35}, "mean_basin_volumes_Å3": {"Cs": 38.2, "Tc": 9.6, "P": 2.9, "O": 16.0}}, "ground_state": {"method": "r²SCAN", "program": "our DFT code", "energy_above_hull_meV_per_atom": 25, "magnetic_order": "ferromagnetic", "kind_of_order_is_decided_in_this_method": false}, "notes_on_the_results": {"notes": ["The basins leave out 4% of the cell, where the density is under 0.001 electrons per bohr³.", "The remaining notes are on the crystal's structure and ground state.", "The magnetic order is undecided, since the lowest states are too close to rank with confidence.", "The Tc ions lie on a symmetry axis and, by a rough count from the net moment, may have their d level partly filled. Uniform strains that split it led to no clearly lower state, but no run started from a Jahn–Teller distortion that alternates from ion to ion. So r²SCAN could have missed a gap that needs such a distortion, or an order of the orbitals or charges.", "The ground state's Fermi level lies about 0.5 eV below a gap of about 0.6 eV, with 1 hole between them for every 12 atoms."]}, "run_times": {"this_property": ["Our DFT code, r²SCAN single point with Bader charges (12 atoms, 500 k-points, spin-polarised): 40 s on 16 vCPUs (Intel Xeon)."]}}